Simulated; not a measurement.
{"formula": "TlCaO2Cl", "space_group": "P2_1/m", "property": "refractive index and optical absorption", "method": {"name": "r²SCAN by independent particles, moved to HSE06's gap, without excitons, local fields, phonons or spin–orbit coupling", "program": "dft", "known_error": "In our tests on 54 crystals with direct gaps over 1.2 eV, it missed the refractive index measured below the gap by 3% on average, while Abbe numbers were about a quarter too high, and absorption near the edge was often only half the measured."}, "notes": ["If p, d or f levels of Tl form a band edge, spin–orbit coupling mixes them, which can brighten a weak or forbidden transition, though not one that parity forbids, and can shrink the spread between polarisations.", "The onsets share the error of HSE06's gap. In our tests on 150 semiconductors to which it gave 1 to 4 eV, HSE06 missed the measured gap by 0.3 eV on average, and was up to about 1 eV too narrow in ionic ones.", "Coordinates of k are in the reciprocal axes of the conventional cell.", "The remaining notes are on the crystal's structure and ground state.", "The gap in r²SCAN is typically 20 to 30% too narrow, by our tests."], "structure": {"cell": {"a": 6.392, "b": 4.107, "c": 8.106, "beta": 93.32}, "sites": [["Tl", "2e", 0.0746, 0.25, 0.1482], ["Ca", "2e", 0.2062, 0.25, 0.6074], ["Cl", "2e", 0.4704, 0.25, 0.3103], ["O", "2e", 0.1031, 0.25, 0.8947], ["O", "2e", 0.9718, 0.25, 0.3813]], "relaxed_in": "r²SCAN", "starting_structure": "a calculated one from the Alexandria database"}, "values": {"refractive_index_at_long_wavelengths": 1.86, "electronic_permittivity": 3.47, "refractive_index_at_589_nm": 1.92, "refractive_index_at_589_nm_by_polarisation": {"along b": 1.84, "perpendicular to the bc plane": 1.85, "along c": 2.06}, "birefringence_at_long_wavelengths": 0.199, "birefringence_at_589_nm": 0.221, "abbe_number": 19, "onset_of_direct_absorption_at_1_per_μm_eV": 3.61, "onset_above_band_gap_eV": 0.46, "onset_of_direct_absorption_at_10_per_μm_eV": 4.01, "direct_absorption_at_589_nm_per_μm": 0, "efficiency_of_an_ideal_solar_cell_0.5_μm_thick_by_direct_absorption_percent": 0.7}, "ground_state": {"method": "r²SCAN", "program": "dft", "energy_above_hull_meV_per_atom": 55, "magnetic_order": "none"}, "notes_on_the_results": {"notes": ["Every transition is moved up by 0.94 eV, which makes the least direct gap 3.56 eV, as in HSE06. The band gap in HSE06 is 3.15 eV, and without phonons nothing is absorbed between the two.", "The transition across r²SCAN's least direct gap, at a point near k = (0.07, 0, 0), is weak: its Kane energy 2|p|²/m is 0.27 eV, as a mean over polarisations. The first transition at that point whose mean Kane energy is 1 eV or more lies 0.99 eV higher.", "Some polarisation reaches 1 per μm at 3.57 eV, and at 3.87 eV all of them do, a spread of 0.30 eV. The first polarisation lies at 46° from c and the last at 36° from a, 83° apart.", "Up to 11 eV, the mean ε₂, smoothed by 0.1 eV, has peaks of 2.3 at 5.2 eV, 4.1 at 7.7 eV and 4.2 at 9.5 eV.", "Sunlight (AM1.5G) offers 1.2 mA/cm² above the band gap of 3.15 eV, of which a film 500 nm thick on a mirror, with no reflection at its front, absorbs 0.3 by direct transitions. With only the radiative loss of a perfect absorber with that gap, a film's efficiency would be 0.7%. With so indirect a gap a real film also absorbs with a phonon's help, as silicon does, and could be far more efficient."]}, "run_times": {"this_property": ["HSE06 single point with band energies (10 atoms, 48 k-points, bands at 6 k-points): 24 s on 16 vCPUs (Intel Xeon).", "r²SCAN single point with independent-particle optics (10 atoms, 90 k-points, 45-point k-mesh for the optics, 93 bands, k·p interpolation between the k-points): 49 s on 4 vCPUs (Intel Xeon).", "r²SCAN single point with independent-particle optics (10 atoms, 90 k-points, 1 k-point for the optics, 30 empty bands): 20 s on 4 vCPUs (Intel Xeon).", "Together these used 11 vCPU-minutes."]}}